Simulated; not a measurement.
{"formula": "BaZn2Sn2", "space_group": "I4/mmm", "property": "relaxed structure and formation energy", "method": {"name": "r²SCAN", "program": "dft", "known_error": "On alloys and other crystals with few anions or none in our tests, it missed measured formation enthalpies by 0.05 eV per atom and volumes by 1.5% on average. Its competing phases and elements may have used any of our builds. Put on one zero, their energies agreed within 0.13 meV per atom in nine of ten, but about one magnetic run in fifty ended in another state."}, "notes": ["A learned potential took the relaxation's first steps, and DFT finished it. No distortion of lower symmetry was looked for, except any that an order of spins or orbitals brings, so the crystal may be unstable against one.", "The values with spin–orbit coupling rest on a further run, with no atom moved. All the others leave it out.", "The hull is built from a list of measured and predicted phases of these elements, in the same method. Most of those were relaxed by a learned potential and then loosely by DFT, which in a few left the potential's cell as it was.", "The states at the Fermi level are averaged over about 0.1 eV.", "The formation energy is relative to bcc Ba, hcp Zn and grey Sn.", "r²SCAN puts grey tin, the reference for Sn, about 0.1 eV per atom too far below white tin, the metal (against the real difference in Mehl et al., arXiv:2010.07168). So a metal's formation energy can be about 0.1 eV too high for each Sn atom, as our fit to measured intermetallics also finds, with a wide scatter. That changes its energy above the hull only where elemental Sn is a competing phase."], "structure": {"cell": {"a": 4.694, "c": 11.552}, "sites": [["Ba", "2a", 0, 0, 0], ["Zn", "4e", 0, 0, 0.3924], ["Sn", "4d", 0, 0.5, 0.25]], "relaxed_in": "r²SCAN", "before_relaxation": {"source": "a calculated one from the Alexandria database", "space_group": "I4/mmm", "cell": {"a": 4.775, "c": 11.513}, "sites": [["Ba", "2a", 0, 0, 0], ["Zn", "4e", 0, 0, 0.3906], ["Sn", "4d", 0, 0.5, 0.25]]}}, "values": {"formation_energy_eV_per_atom": -0.437, "energy_above_hull_meV_per_atom": 30, "cohesive_energy_eV_per_atom": 2.74, "band_gap_eV": 0.0, "states_at_fermi_level_per_eV_per_atom": 0.28, "unenhanced_sommerfeld_coefficient_mJ_per_K2_per_mol_of_atoms": 0.67, "density_g_per_cm3": 6.59, "volume_Å3_per_atom": 25.46, "magnetic_order": "none", "formation_energy_with_spin_orbit_eV_per_atom": -0.437, "band_gap_with_spin_orbit_eV": 0.0, "states_at_fermi_level_with_spin_orbit_per_eV_per_atom": 0.28, "dimensions_of_bonding": 3, "is_polar": false, "nearest_neighbours_Å": {"Zn–Zn": 2.49, "Zn–Sn": 2.87, "Ba–Zn": 3.54}, "neighbours": {"Ba": "8 Zn at 3.54 Å and 8 Sn at 3.72 Å", "Zn": "1 Zn at 2.49 Å, 4 Sn at 2.87 Å and 4 Ba at 3.54 Å", "Sn": "4 Zn at 2.87 Å, 4 Sn at 3.32 Å and 4 Ba at 3.72 Å [distorted cuboctahedron]"}, "lowest_mixture_of_other_formulas": [{"formula": "BaSn2", "space_group": "P-3m1", "share_of_atoms": 0.508, "formation_energy_eV_per_atom": -0.696, "structure_is_from": "the Materials Project"}, {"formula": "BaZn13", "space_group": "Fm-3c", "share_of_atoms": 0.431, "formation_energy_eV_per_atom": -0.216, "structure_is_from": "the Materials Project"}, {"formula": "Sn", "share_of_atoms": 0.061}], "energy_above_that_mixture_meV_per_atom": 9}, "measured": ["Measured on BaZn2Sn2 (CaBe2Ge2 type, P4/nmm): density 6.63 g/cm³ (measured density).", "Measured on BaZn2Sn2 (P4/nmm): volume 24.92 Å³/atom (diffraction)."], "notes_on_the_results": {"notes": ["The crystal lies 30 meV per atom above another structure of this formula, a measured one (COD 7222661) in space group P4/nmm. That structure has a formation energy of −0.467 eV per atom and 25.5 Å³ per atom, and is listed with 10 atoms in its primitive cell. On its own mesh of k-points, that structure's gap is zero in r²SCAN.", "No lower state came from starting with parallel spins.", "Its electrons could fill whole bands, but these overlap the next by at least 1.40 eV."]}, "run_times": {"relaxation_and_ground_state": ["The learned potential PET-MAD, first guess at the structure, which DFT may not use (5 atoms): 9 s on 4 vCPUs (Intel Xeon).", "r²SCAN single point, 5 runs (5 atoms): from 4 s (75 k-points, spin-polarised) to 9 s (864 k-points) on 4 vCPUs, summing to 31 s.", "r²SCAN relaxation (5 atoms, 288 k-points, 5 steps): 7 s on 4 vCPUs (AMD EPYC).", "r²SCAN single point with band energies (5 atoms, 400 k-points, bands at 153 k-points): 15 s on 4 vCPUs (Intel Xeon).", "r²SCAN single point with density of states (5 atoms, 147 k-points, 1,176-point k-mesh for the density of states): 10 s on 4 vCPUs (Intel Xeon).", "r²SCAN+SOC single point with density of states (5 atoms, 147 k-points, 1,176-point k-mesh for the density of states): 10 s on 16 vCPUs (AMD EPYC).", "Together these used 7.5 vCPU-minutes."]}}